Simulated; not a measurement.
{"formula": "FeAlO3", "space_group": "Pna2_1", "property": "Bader charges", "method": {"name": "r²SCAN+U (U = 2.5 eV on Fe), with Bader's analysis of the density", "program": "our DFT code", "known_error": "In our tests on over 100 crystals, our DFT code's and VASP's mean charges of an element differed by 0.01 e in the median, and by about 0.3 e at most, in perchlorates, where our DFT code's match a calculation with all the electrons."}, "notes": ["Sites are numbered by element in the order of the structure's list, and are given only where an element's atoms differ by 0.05 e or more.", "A Bader charge is not an oxidation state: in a salt it's usually smaller, and in an alloy it also counts how the atoms share the space.", "Our own script averages the atoms' charges, and gives any maximum of the density on a bond between two like atoms of a non-metal or metalloid to those atoms.", "The remaining notes are on the crystal's structure and ground state.", "In our tests on oxides, the gap in r²SCAN with a U missed measured ones by 0.5 eV on average, and was about as often too wide as too narrow.", "r²SCAN+U can choose the wrong magnetic order, or give one to a crystal that really has none."], "values": {"mean_charges_e": {"Fe": 1.92, "Al": 2.58, "O": -1.5}, "charges_of_unlike_sites_e": {"O1": -1.61, "O2": -1.57, "O3": -1.56, "O4": -1.66, "O5": -1.23, "O6": -1.38}, "mean_basin_volumes_Å3": {"Fe": 7.7, "Al": 3.4, "O": 12.8}}, "structure": {"cell": {"a": 4.976, "b": 8.562, "c": 9.287}, "sites": [["Fe", "4a", 0.1662, 0.0317, 0], ["Fe", "4a", 0.1843, 0.3498, 0.2189], ["Al", "4a", 0.1674, 0.345, 0.7964], ["Al", "4a", 0.181, 0.663, 0.9941], ["O", "4a", -0.0007, 0.1751, 0.8555], ["O", "4a", 0.0008, 0.5103, 0.8701], ["O", "4a", 0.0134, 0.8208, 0.8823], ["O", "4a", 0.1466, 0.3334, 0.6041], ["O", "4a", 0.1639, 0.6687, 0.6272], ["O", "4a", 0.1648, 0.0062, 0.5995]], "relaxed_in": "r²SCAN+U (U = 2.5 eV on Fe)", "starting_structure": "a calculated one from the Materials Project"}, "ground_state": {"method": "r²SCAN+U", "program": "our DFT code", "energy_above_hull_meV_per_atom": 21, "magnetic_order": "ferrimagnetic"}, "notes_on_the_results": {"notes": ["The remaining notes are on the crystal's structure and ground state.", "Its opposed Fe moments are equal, as in an antiferromagnet, and it counts as ferrimagnetic only because no symmetry relates their sites."]}, "run_times": {"this_property": ["Our DFT code, r²SCAN+U single point with Bader charges (40 atoms, 108 k-points, spin-polarised): 98 s on 16 vCPUs (AMD EPYC)."]}}